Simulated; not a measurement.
{"guest": "Ti", "face": "Ru(0001)", "about": "Ti in place of Ru, from the face inwards. That bears on whether it gathers at the face of a growing film of Ru, or is buried in it. The face was cut from the crystal with a = 2.71, c = 4.28 Å.", "method": "Plane-wave PAW DFT in VASP 6.6.1, with its usual datasets at 450 eV. rev-vdW-DF2 made the structures, from the proposals of the learned potential PET-MAD. RPBE, BEEF-vdW and r²SCAN+rVV10 are single points on those, with all lengths scaled to each one's own lattice. The face is an ideal one, in a small cell with no other defect, and energies are electronic unless they say otherwise. The slab is Ru54, 10.6 Å thick with its lowest 18 atoms held, in a cell of 0.57 nm² by 24.2 Å. Its k-mesh is 3×3 for structures and 4×4 shifted for energies, which are extrapolated from a Gaussian smearing of 0.2 eV, and have a dipole correction. The slab's runs have no spin, and each state was tested for a magnet from one start in rev-vdW-DF2. Against rev-vdW-DF2's, lengths are +0.9% in RPBE, +0.8% in BEEF-vdW, -0.3% in r²SCAN+rVV10. The guest is counted from solid Ti, and the atom that it replaces from solid Ru.", "search": "One Ru atom was replaced in each of 3 of its planes. At each site, PET-MAD relaxed 32 starts up to 1.5 Å off the site, and DFT the lowest one or two that stayed within 2.4 Å of it and left the other atoms on theirs. Any structure in which whole planes of the film had slid was set aside, even if lower, since these values are for the unfaulted film. The guest may be lower between the atoms, on top of the face, or where a neighbour has filled the site, none of which is sought here, and nor is any barrier.", "known_errors": ["Our check against measurements, mostly quoted ones, had only lone atoms in pure metals, with no halogen and only two on a lattice site. It added the interstitials' zero-point energies. For the deepest H's energy against the enthalpy of solution in the bulk, in 14 cases (H), rev-vdW-DF2 was off by a mean 0.11 eV (24% of their mean size), and by 21% in the changes between them, which met our mark. The first figure is 42% in RPBE, 52% in BEEF-vdW and 23% in r²SCAN+rVV10. For the face's state against the deepest, beside the enthalpy of segregation, in 15 cases (C, S, Si and H), rev-vdW-DF2 was off by a mean 0.29 eV (23% of their mean size), and by 56% in the changes between them, which missed our mark. The first figure is 25% in RPBE, 25% in BEEF-vdW and 30% in r²SCAN+rVV10. Those on a lattice site were off by 0.70 eV (50%) and 0.75 eV (79%), against measurements that we had marked beforehand as weak.", "In random samples, the differences between a case's states and tops moved by a mean 0.01 eV (1% of their mean size) and at most 0.10 eV, in 174 cases, with two more k-points each way in rev-vdW-DF2. Lone atoms' formation energies then moved by a mean 0.01 eV (1% of their mean size) and at most 0.14 eV, in 171 cases. The Bader charges' grid wasn't tested.", "Our DFT code, a second code with its own datasets, differed on the energies between states and tops by a mean 0.02 eV (1% of their mean size) and at most 0.14 eV, in 122 cases, and in r²SCAN+rVV10 by a mean 0.02 eV (1% of their mean size) and at most 0.15 eV, in 122 cases. It didn't repeat the formation energies.", "On lattice sites, a larger slab moved those differences in rev-vdW-DF2 by a mean 0.11 eV (13% of their mean size) and at most 0.53 eV, in 18 cases, and the formation energies by a mean 0.09 eV (5% of their mean size) and at most 0.59 eV, in 20 cases.", "Between the atoms, a larger slab moved those differences in rev-vdW-DF2 by a mean 0.08 eV (4% of their mean size) and at most 0.37 eV, in 9 cases, and the formation energies by a mean 0.05 eV (4% of their mean size) and at most 0.20 eV, in 9 cases.", "With three times the starts, on the same potential, 1 of 119 states and 1 of 15 tops were new or over 0.05 eV lower."], "sites": [{"site_under_the_outermost_atoms_Å": 0.0, "the_guest_lies": "in the site", "formation_energy_eV": {"rev-vdW-DF2": -1.46, "RPBE": -1.33, "BEEF-vdW": -1.37, "r²SCAN+rVV10": -1.55, "range": "0.22 eV, 15% of their mean size", "signs": "agree"}, "energy_over_that_at_4.2_Å_eV": {"rev-vdW-DF2": -0.49, "RPBE": -0.4, "BEEF-vdW": -0.39, "r²SCAN+rVV10": -0.51, "range": "0.12 eV, 27% of their mean size", "signs": "agree"}, "in_rev-vdW-DF2": {"move_off_the_site_Å": 0.1, "height_over_the_clean_face's_outermost_atoms_Å": 0.1, "nearest_neighbours_Å": {"Ru": [2.65, 2.65, 2.65, 2.74, 2.74, 2.74, 2.74, 2.74, 2.74]}, "bader_charge_e": 1.22, "largest_move_of_a_film_atom_Å": 0.04, "it_and_its_neighbours_Å": "Ti 0.00 0.00 0.10; Ru 1.34 0.77 -2.05; Ru -1.34 0.77 -2.05; Ru 0.00 -1.55 -2.05; Ru 1.37 2.37 0.01; Ru -1.37 -2.37 0.01; Ru 1.37 -2.37 0.01; Ru 2.74 0.00 0.01; Ru -1.37 2.37 0.01; Ru -2.74 0.00 0.01"}}, {"site_under_the_outermost_atoms_Å": 2.1, "the_guest_lies": "in the site", "formation_energy_eV": {"rev-vdW-DF2": -1.5, "RPBE": -1.45, "BEEF-vdW": -1.52, "r²SCAN+rVV10": -1.63, "range": "0.18 eV, 12% of their mean size", "signs": "agree"}, "energy_over_that_at_4.2_Å_eV": {"rev-vdW-DF2": -0.53, "RPBE": -0.53, "BEEF-vdW": -0.54, "r²SCAN+rVV10": -0.59, "range": "0.06 eV, 11% of their mean size", "signs": "agree"}, "in_rev-vdW-DF2": {"move_off_the_site_Å": 0.06, "height_over_the_clean_face's_outermost_atoms_Å": -2.0, "nearest_neighbours_Å": {"Ru": [2.56, 2.56, 2.56, 2.71, 2.71, 2.71, 2.72, 2.72, 2.72, 2.72, 2.72, 2.72]}, "bader_charge_e": 1.29, "largest_move_of_a_film_atom_Å": 0.03, "it_and_its_neighbours_Å": "Ti 0.00 0.00 -2.00; Ru -1.36 -0.78 0.02; Ru 1.36 -0.78 0.02; Ru 0.00 1.57 0.02; Ru 0.00 1.57 -4.21; Ru 1.36 -0.79 -4.21; Ru -1.36 -0.79 -4.21; Ru 2.72 0.00 -2.04; Ru -2.72 0.00 -2.04; Ru 1.36 2.35 -2.04; Ru 1.35 -2.35 -2.04; Ru -1.36 2.35 -2.04; Ru -1.35 -2.35 -2.04"}}, {"site_under_the_outermost_atoms_Å": 4.2, "the_guest_lies": "in the site", "formation_energy_eV": {"rev-vdW-DF2": -0.97, "RPBE": -0.92, "BEEF-vdW": -0.98, "r²SCAN+rVV10": -1.03, "range": "0.11 eV, 11% of their mean size", "signs": "agree"}, "in_rev-vdW-DF2": {"move_off_the_site_Å": 0.0, "height_over_the_clean_face's_outermost_atoms_Å": -4.19, "nearest_neighbours_Å": {"Ru": [2.67, 2.67, 2.67, 2.68, 2.68, 2.68, 2.72, 2.72, 2.72, 2.72, 2.72, 2.72]}, "bader_charge_e": 1.27, "largest_move_of_a_film_atom_Å": 0.03, "it_and_its_neighbours_Å": "Ti 0.00 0.00 -4.19; Ru 0.00 -1.56 -2.03; Ru 1.35 0.78 -2.03; Ru -1.35 0.78 -2.03; Ru -1.35 0.78 -6.37; Ru 1.36 0.78 -6.37; Ru 0.00 -1.56 -6.37; Ru -2.72 0.00 -4.18; Ru 1.36 2.36 -4.18; Ru 1.37 -2.36 -4.18; Ru -1.36 2.36 -4.18; Ru 2.72 0.00 -4.18; Ru -1.37 -2.36 -4.18"}}], "run_times": ["rev-vdW-DF2 single points on a crystal at several volumes in VASP, 2 runs (2 atoms): 370 to 539 s each on 16 vCPUs (AMD EPYC).", "RPBE single points on a crystal at several volumes in VASP, 2 runs (2 atoms): 45 to 63 s each on 16 vCPUs (AMD EPYC).", "BEEF-vdW single points on a crystal at several volumes in VASP, 2 runs (2 atoms): 384 to 542 s each on 16 vCPUs (AMD EPYC).", "r²SCAN+rVV10 single points on a crystal at several volumes in VASP, 2 runs (2 atoms): 132 to 160 s each on 16 vCPUs (AMD EPYC).", "a search with the learned potential PET-MAD, 4 runs (54 atoms): 44 to 58 s each on 16 vCPUs (AMD EPYC).", "rev-vdW-DF2 relaxation of a slab in VASP, with the learned potential PET-MAD choosing the steps, 5 runs (54 atoms): 590 to 1,407 s each on 16 vCPUs (AMD EPYC, Intel Xeon).", "rev-vdW-DF2 single point on a slab in VASP, with Bader's charges by critic2, 4 runs (54 atoms): 609 to 708 s each on 16 vCPUs (AMD EPYC, Intel Xeon).", "RPBE, BEEF-vdW and r²SCAN+rVV10 single points on a slab in VASP, 4 runs (54 atoms): 3,195 to 5,905 s each on 16 vCPUs (AMD EPYC, Intel Xeon).", "rev-vdW-DF2 test for spin in VASP, 4 runs (54 atoms): 2,394 to 7,515 s each on 16 vCPUs (AMD EPYC)."]}